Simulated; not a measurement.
{"formula": "Sn5W8O22", "space_group": "P6_3/m", "property": "spin–orbit splittings at the band edges", "method": {"name": "r²SCAN with spin–orbit coupling", "program": "dft", "known_error": "In our tests on 11 semiconductors with no atom heavier than tellurium, r²SCAN's split-off energies were typically 5% under the measured ones (in Carrier and Wei, arXiv:cond-mat/0403409), while its gaps are usually too narrow, and its spin splittings have had only one test against measurement (Sakano et al., arXiv:1205.3005)."}, "notes": ["The bands, and so the gap, were made self-consistent with spin–orbit coupling, with no atom moved.", "The crystal has an inversion, which with time reversal keeps every level twofold, so no band's spins are split.", "The remaining notes are on the crystal's structure and ground state.", "A U works against bonds between atoms of Mo or W, and favours moments in their place. There are such bonds in this crystal, whose energy above the hull may therefore be much too high, unless the competing phases have them too.", "In our tests on oxides, the gap in r²SCAN with a U missed measured ones by 0.5 eV on average, and was about as often too wide as too narrow."], "values": {"r²SCAN_gap_without_the_coupling_eV": 1.71, "r²SCAN_gap_with_the_coupling_eV": 1.64, "valence_top_at": "M", "conduction_bottom_at": "K", "valence_spin_splitting_meV": 0, "valence_spin_splitting_coefficient_α_eV_Å": 0, "conduction_spin_splitting_meV": 0, "conduction_spin_splitting_coefficient_α_eV_Å": 0}, "structure": {"cell": {"a": 7.739, "c": 18.633}, "sites": [["Sn", "4f", "1/3", "2/3", 0.0682], ["Sn", "6h", 0.1156, 0.3107, 0.25], ["W", "4f", "1/3", "2/3", 0.6701], ["W", "12i", 0.056, 0.2226, 0.56], ["O", "2a", 0, 0, 0.25], ["O", "6h", 0.4662, 0.1658, 0.25], ["O", "12i", 0.0566, 0.2338, 0.1226], ["O", "12i", 0.1221, 0.4645, 0.6245], ["O", "12i", 0.134, 0.72, 0.003]], "relaxed_in": "r²SCAN+U (U = 3 eV on W)", "starting_structure": "a calculated one from the Open Quantum Materials Database"}, "ground_state": {"method": "r²SCAN+U", "program": "dft", "energy_above_hull_meV_per_atom": 27, "magnetic_order": "none"}, "notes_on_the_results": {"notes": ["Without the coupling, neither edge is a threefold level that lies clear of the other bands, so no split-off energy is given."]}, "run_times": {"this_property": ["r²SCAN single point, 2 runs (70 atoms): 34 s (18 k-points) and 1.9 min (50 k-points) on 4 vCPUs (Intel Xeon).", "r²SCAN single point with band energies (70 atoms, 18 k-points, bands at 40 k-points): 4 s on one H100 GPU.", "r²SCAN single point with band energies (70 atoms, 18 k-points, bands at 27 k-points): 28 s on 16 vCPUs (AMD EPYC).", "r²SCAN+SOC single point with band energies (70 atoms, 18 k-points, with a search for the band edges over many further k-points): 82 s on 16 vCPUs (AMD EPYC).", "Together these used 39 vCPU-minutes and 4 s of an H100."]}}